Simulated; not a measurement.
{"formula": "YCoSn2", "space_group": "P-1", "property": "Bader charges", "method": {"name": "r²SCAN, with Bader's analysis of the density", "program": "our DFT code", "known_error": "In our tests on over 100 crystals, our DFT code's and VASP's mean charges of an element differed by 0.01 e in the median, and by about 0.3 e at most, in perchlorates, where our DFT code's match a calculation with all the electrons."}, "notes": ["Sites are numbered by element in the order of the structure's list, and are given only where an element's atoms differ by 0.05 e or more.", "A Bader charge is not an oxidation state: in a salt it's usually smaller, and in an alloy it also counts how the atoms share the space.", "Our own script averages the atoms' charges, and gives any maximum of the density on a bond between two like atoms of a non-metal or metalloid to those atoms.", "Electrons between the atoms, as in an electride, count as an atom's unless the density has a maximum there.", "The values leave out spin–orbit coupling.", "The remaining notes are on the crystal's structure and ground state.", "r²SCAN puts the magnetic metals Cr, Fe and Co too low in energy beside many of their compounds, so one that has been made can seem unstable, most of all where that element is among its competing phases."], "caution": "The crystal's structure or ground state is in some doubt; see the notes after the results.", "structure": {"cell": {"a": 4.345, "b": 4.382, "c": 9.36, "alpha": 97.13, "beta": 90.03, "gamma": 90.36}, "sites": [["Y", "2i", 0.249, 0.1922, 0.2394], ["Co", "2i", 0.2502, 0.2982, 0.6525], ["Sn", "2i", 0.2501, 0.7541, 0.5], ["Sn", "2i", 0.2506, 0.3369, 0.9168]], "relaxed_in": "r²SCAN", "starting_structure": "a guess, made by putting other elements into a structure that a learned potential had relaxed, and scaling its cell"}, "values": {"mean_charges_e": {"Y": 1.66, "Co": -0.68, "Sn": -0.49}, "charges_of_unlike_sites_e": {"Sn1": -0.31, "Sn2": -0.68}, "mean_basin_volumes_Å3": {"Y": 17.1, "Co": 17.2, "Sn": 27.0}}, "ground_state": {"method": "r²SCAN", "program": "our DFT code", "energy_above_hull_meV_per_atom": 93, "magnetic_order": "antiferromagnetic"}, "notes_on_the_results": {"notes": ["The remaining notes are on the crystal's structure and ground state.", "The crystal's structure is within 0.1 Å of space group P2_1/m.", "The crystal's relaxation began in space group Cmcm with 8 atoms in the primitive cell, and didn't keep that symmetry.", "Another structure of this formula, one from Alexandria in space group Cmcm, lies 14 meV per atom below the crystal.", "Only some starts reach its moments, and DFT often gives such a metal moments that the real one lacks, so this one's may not be real."]}, "run_times": {"this_property": ["Our DFT code, r²SCAN single point with Bader charges (16 atoms, 280 k-points, spin-polarised): 3.7 min on 16 vCPUs (AMD EPYC)."]}}